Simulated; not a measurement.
{"formula": "LiNdTiO4", "space_group": "P4/nmm", "property": "lattice thermal conductivity", "of": {"temperature_K": 300}, "method": {"name": "the phonons' Boltzmann equation with three-phonon, four-phonon and isotope scattering, and wave-like tunnelling between branches, on forces from r²SCAN", "program": "Our DFT code, phono3py 4.13 and FourPhonon 1.3, with our own scripts for the force constants", "known_error": "In our test of r²SCAN near 300 K on 44 crystals that are bonded in three dimensions, it lay typically 13% above single crystals' measured values and 50% above polycrystals', and one in ten was off by a factor of 2."}, "notes": ["The crystal is taken as perfectly ordered, and any mixing of its elements on one kind of site, as in a solid solution, would usually lower the conductivity, and greatly if their masses differ widely.", "The conductivity is a mean over directions, for the perfect lattice as it is at 0 K, whether or not that survives to this temperature.", "The force constants were fitted to the forces in 72 randomly displaced supercells, with Born charges found by perturbation theory in our DFT code with r²SCAN.", "The strongest bonds set the cubic forces' share, which says little of a loosely held atom.", "The carriers' medians are weighted by the heat that each mode carries, and that of the free path needn't be the product of the other two. These medians follow whichever modes still carry the heat, so more scattering can raise them.", "Branches are counted from the lowest at each wavevector.", "The phonons' mesh has 507 wavevectors, and a listed mode's share of the heat is that of all its equivalent wavevectors together. The modes nearest Γ also stand for the longer waves that the mesh misses, so their shares, and those of the lowest frequencies, depend on the mesh.", "Tunnelling between branches is in the conductivity, and is left out of the shares of the heat and of the medians.", "The 4f levels of Nd, which scatter phonons and hold heat in a real crystal, are left out.", "An element's sites are numbered in the order in which the structure lists them.", "Wavevectors q are in the reciprocal axes of the conventional cell.", "Our tests of these vibrations against measurement had no crystal with a partly filled 4f shell in the core.", "The remaining notes are on the crystal's structure and ground state.", "Nd is calculated as trivalent, with its 4f electrons held in the core, so their moment and levels are left out. Its PAW file is pslibrary's, regenerated with an added f projector that was set by agreement with VASP.", "The gap in r²SCAN is usually too narrow, but the 4f levels that are left out, above all Pr's and Tb's, can really lie inside a wide gap, and make the real one narrower still."], "structure": {"origin_choice": 2, "cell": {"a": 3.712, "c": 12.152}, "sites": [["Li", "2a", 0.75, 0.25, 0], ["Nd", "2c", 0.25, 0.25, 0.3833], ["Ti", "2c", 0.25, 0.25, 0.7925], ["O", "2c", 0.25, 0.25, 0.576], ["O", "2c", 0.25, 0.25, 0.939], ["O", "4f", 0.75, 0.25, 0.2485]], "relaxed_in": "r²SCAN", "starting_structure": "a calculated one from the Materials Project"}, "values": {"conductivity_W_per_m_K": 5.9, "conductivity_by_axis_W_per_m_K": {"a": 6.7, "b": 6.7, "c": 4.2}, "isotopically_pure_conductivity_W_per_m_K": 5.9, "conductivity_in_100_nm_grains_W_per_m_K": 4.3, "conductivity_by_axis_within_one_100_nm_grain_W_per_m_K": {"a": 5.0, "b": 5.0, "c": 3.0}, "frequency_below_which_heat_is_carried_in_100_nm_grains_cm-1": {"50%": 148, "90%": 410}, "percent_of_heat_by_the_lowest_three_branches_in_100_nm_grains": 39, "lattice_thermal_diffusivity_mm2_per_s": 2.2, "isochoric_heat_capacity_MJ_per_m3_K": 2.65, "heat_carriers": {"median_free_path_nm": 14, "median_speed_km_per_s": 3.2, "median_lifetime_ps": 4.9, "percent_of_heat_capacity_that_carries_half_the_heat": 1.1}, "frequency_below_which_heat_is_carried_cm-1": {"50%": 67, "90%": 362}, "percent_of_heat_by_frequency_cm-1": {"0 to 50": 42, "50 to 100": 16, "100 to 150": 7, "150 to 200": 5, "200 to 250": 7, "250 to 300": 5, "300 to 350": 6, "350 to 400": 4, "400 to 450": 3, "over 450": 4}, "percent_of_heat_by_branch": {"1": 25, "2": 18, "3": 13, "4": 2, "5": 4, "6": 2, "7 to 42": 36}, "modes_that_carry_the_most_heat": [{"branch": 1, "at": "q = (1/13, 0, 0)", "equivalent_wavevectors": 4, "frequency_cm-1": 27, "speed_km_per_s": 3.9, "lifetime_ps": 110, "percent_of_heat": 9.9}, {"branch": 3, "at": "q = (1/13, 0, 0)", "equivalent_wavevectors": 4, "frequency_cm-1": 46, "speed_km_per_s": 6.2, "lifetime_ps": 21, "percent_of_heat": 4.8}, {"branch": 2, "at": "q = (1/13, 1/13, 0)", "equivalent_wavevectors": 4, "frequency_cm-1": 38, "speed_km_per_s": 3.9, "lifetime_ps": 41, "percent_of_heat": 3.3}, {"branch": 2, "at": "q = (1/13, 0, 1/3)", "equivalent_wavevectors": 8, "frequency_cm-1": 43, "speed_km_per_s": 3.2, "lifetime_ps": 24, "percent_of_heat": 3.3}, {"branch": 1, "at": "q = (0, 0, 1/3)", "equivalent_wavevectors": 2, "frequency_cm-1": 33, "speed_km_per_s": 3.1, "lifetime_ps": 63, "percent_of_heat": 2.8}, {"branch": 2, "at": "q = (0, 0, 1/3)", "equivalent_wavevectors": 2, "frequency_cm-1": 33, "speed_km_per_s": 3.1, "lifetime_ps": 63, "percent_of_heat": 2.8}, {"branch": 1, "at": "q = (2/13, 1/13, 1/3)", "equivalent_wavevectors": 16, "frequency_cm-1": 49, "speed_km_per_s": 3.4, "lifetime_ps": 12, "percent_of_heat": 2.6}, {"branch": 1, "at": "q = (1/13, 1/13, 0)", "equivalent_wavevectors": 4, "frequency_cm-1": 37, "speed_km_per_s": 3.5, "lifetime_ps": 39, "percent_of_heat": 2.5}], "heat_capacity_weighted_anharmonic_linewidth_percent_of_frequency": 3.3, "cubic_forces_at_classical_thermal_displacements_percent_of_harmonic": 14, "four_phonon_percent_of_heat_carrying_phonons_scattering": 12, "tunnelling_percent_of_conductivity": 13}, "ground_state": {"method": "r²SCAN", "program": "our DFT code", "energy_above_hull_meV_per_atom": 14, "magnetic_order_without_4f_moments": "none"}, "notes_on_the_results": {"notes": ["The conductivity would be 15% higher without four-phonon scattering, and unchanged in the relaxation-time approximation.", "Our own correction for the longest sound waves, which phono3py's mesh samples poorly, gives 13% of the conductivity.", "The grains' walls are taken to scatter every phonon. The conductivity in grains includes 0.75 W/(m K) of tunnelling, which was calculated again with the walls' scattering added to the modes' widths. The values by axis within one grain include tunnelling.", "Tunnelling isn't calculated again for the mean values without four-phonon scattering and with one isotope of each element, but is held at 0.75 W/(m K).", "By the fitted force constants, the lowest optical mode at Γ is 73 cm⁻¹, moving the atoms mostly perpendicular to c, with 79% of its kinetic energy on Nd, 11% on O (10% on O3) and 10% on Ti; and the lowest mode of the waves that double the cell, at Z, is 42 cm⁻¹, moving the atoms mostly perpendicular to c, with 70% of its kinetic energy on Nd, 18% on O (12% on O3) and 12% on Ti. A mode can be low because its atoms are heavy, so these shares needn't show which atom is held most loosely.", "A separate calculation of its harmonic spectrum, by frozen waves, found no imaginary mode at its own wavevectors."]}, "run_times": {"this_property": ["Drawing of randomly displaced supercells: 1 s on 4 vCPUs (AMD EPYC).", "Our DFT code, r²SCAN single point, 66 runs: from 13 s (42 atoms, 6 k-points) to 31 s (70 atoms, 4 k-points) on 4 vCPUs (AMD EPYC), summing to 22 min.", "Our DFT code, r²SCAN single point, 10 runs: from 9 s (42 atoms, 16 k-points) to 16 s (70 atoms, 10 k-points) on 16 vCPUs, summing to 1.9 min.", "Our DFT code, r²SCAN DFPT permittivity and Born charges with their ground state (14 atoms, 100 k-points, 400-point k-mesh for the field's response in a reduced basis, 784-point k-mesh for the sum of the electric susceptibility): 73 s on 16 vCPUs (AMD EPYC).", "phono3py and FourPhonon, phonon Boltzmann transport with three-phonon scattering and randomly sampled four-phonon processes, after a fit of force constants to given forces (14 atoms, 507 three-phonon q-points): 3.4 min on 16 vCPUs (AMD EPYC).", "Together these used 3.2 vCPU-hours."]}}